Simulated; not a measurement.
{"material": "amorphous SiO₂/largely crystalline HfO₂ with an oxide layer of U, at 10.9×10¹⁴ cations/cm²", "family": "thinner and thicker dipole layers between amorphous silica and largely crystalline hafnia", "design": {"dopant": "U", "codopant": null, "share": 50, "cations": 12}, "added_cations_1e14_per_cm2": {"U": 10.88}, "method": "Learned potentials made this structure. NEP89 quenched the two films, and PET-MAD relaxed them, and then, with every mass set to 25 u, melted the middle of the stack at 5000 K, held it at 3200 K for 4.5 ps, cooled it to 1400 K in 9 ps and then to 100 K, and relaxed it. r²SCAN at 500 eV (PAW, Γ point, dipole correction) then relaxed it for up to 12 steps, towards 0.12 eV/Å. Atoms tagged 0 stayed where the potentials put them, and those tagged 2 moved as one body. The undoped stacks' and crystalline oxides' values were calculated beforehand in the DFT code, with the same PAW files. A threshold shift is the vacuum step of a blank, which is the same stack with a layer of HfO₂, less this stack's. The blank's layer has as many cations as this one. What HSE06 adds to the blank is taken from a blank with eight. No cell was tested for whether bonds still join the silica to the hafnia.", "check_against_measurements": "At this dose the method failed its check. With La, Al and Y, mean shifts from the blank were 0.37 V off, where predicting no shift gives 0.29, though the three came out in the measured order. From the stack with no layer, which wasn't the check's zero, they were 0.20 V off. The measured values were interpolated or scaled from other doses, and the other elements and quantities are unchecked at this one. No measured shift was compared for U.", "limits": "There is no silicon channel, gate metal or fixed charge, and the layer was put at the interface by hand. The potentials have no explicit long-range electrostatics. PET-MAD's energies favour large dipoles more than r²SCAN's do, so it probably exaggerates differences between layers. The slab's free faces can set its gap. The melt's height is fixed by an assumed volume for each oxide, which the added thickness mostly repeats.", "note": "This is one small glass. Its step scatters from glass to glass by 0.6 to 1.2 V, depending on the layer, so only the mean of many is a prediction. A state's shares are as the DFT code divides it among the atoms, and another division would give other shares.", "zero_of_the_shifts": "The blank only adds HfO₂ to HfO₂, which should shift nothing, yet its vacuum step lies 0.41 ± 0.05 V from that of the stack with no layer, for an unknown cause. So the zero of these shifts is unsure by about that much, and those from the blank were mostly more negative than the measured ones. This layer's mean shift is negative from the blank and positive from the stack with no layer, so the calculation doesn't show which way it moves a threshold.", "threshold_shift_of_all_cells_V": {"mean": -0.301, "standard_error": 0.068, "cells": 117, "mean_from_the_stack_with_no_layer": 0.096}, "r2SCAN": {"vacuum_step_hafnia_less_silica_eV": -1.48, "slab_gap_eV": 1.768, "highest_filled_state_shares": {"O": 0.94, "Si": 0.0, "Hf": 0.05, "U": 0.01}, "lowest_empty_state_shares": {"O": 0.1, "Si": 0.0, "Hf": 0.0, "U": 0.9}, "threshold_shift_V": 0.022, "largest_force_left_eV_per_angstrom": 0.604, "dopants": {"U": {"effective_coordination_number": 4.21, "oxygen_bond_angstrom": 1.995, "share_of_its_oxygens_on_Si": 0.1, "share_of_its_oxygens_on_Hf": 0.5}}, "Si_O_Si_bridges": 43, "oxygens_on_one_Si": 10, "O_O_bonds": 0}, "structure_from_the_learned_potentials": {"cell_angstrom": [10.5, 10.5, 32.0], "elements": "O O O O O O O O O Si O O Si Si O Si Si Si O O O O O O O Si O O O O O Si O O O O O O O O O O Si Si Si O Si O O O Si O O O Si Si O O Si Si Si O Si O Si Si O O Si O Si Si O Hf O O O O O O O Hf Hf O O O Hf Hf O Hf O O O Hf Hf O Hf O O O Hf O O O O O O Hf O O O O Hf O O Hf O Hf Hf O O O O Hf O Hf O O O O O Hf O Hf Hf O Hf Hf O Hf O Hf O O U O O O U O O U O O O U U O U U O U O O U U O O O O O O O O O O O O U O O O O O O O O O U O O O", "tags": "100100010010101110101101110110001101111000110010000000101110111110110000222121121221112121122211111112121211212221111122122112111222221221222122111111111111111111111111111111111111111111111111", "positions_angstrom": [[2.365, 2.161, 10.488], [7.977, 2.748, 6.701], [0.426, 9.484, 7.284], [2.802, 0.984, 17.4], [2.584, 2.646, 5.574], [4.185, 0.449, 6.035], [9.515, 9.741, 5.097], [1.549, 5.571, 9.671], [2.039, 4.202, 7.6], [7.746, 1.691, 7.897], [8.347, 0.663, 11.582], [6.371, 1.012, 7.44], [2.438, 0.977, 9.36], [0.568, 9.525, 5.657], [6.198, 4.245, 12.583], [5.314, 5.08, 9.479], [1.331, 6.449, 10.999], [9.56, 9.828, 8.071], [6.47, 10.323, 9.976], [1.297, 8.131, 5.16], [8.491, 5.937, 10.086], [3.932, 0.426, 9.543], [8.597, 4.931, 5.46], [1.364, 7.987, 10.511], [7.562, 2.112, 9.462], [2.489, 2.314, 12.122], [0.085, 3.268, 6.072], [10.453, 6.139, 11.76], [5.751, 6.287, 10.454], [8.351, 9.051, 7.316], [9.152, 0.88, 7.901], [5.559, 10.349, 6.693], [3.83, 3.127, 12.542], [2.479, 8.088, 13.735], [2.138, 6.81, 7.336], [1.292, 10.485, 9.913], [9.629, 9.216, 9.545], [5.977, 1.813, 11.616], [1.197, 3.258, 12.533], [9.245, 4.48, 8.044], [2.243, 1.184, 7.726], [7.773, 6.522, 7.411], [8.945, 5.538, 11.611], [3.323, 6.835, 13.191], [9.147, 3.828, 6.536], [1.614, 5.299, 5.277], [5.256, 3.261, 11.786], [8.038, 7.598, 5.074], [1.598, 0.23, 5.324], [6.657, 4.666, 8.671], [1.607, 3.85, 6.082], [4.051, 5.562, 8.594], [10.165, 6.702, 6.44], [6.602, 9.758, 5.553], [7.088, 1.135, 10.68], [1.216, 6.734, 6.001], [8.576, 7.245, 15.303], [6.857, 8.314, 11.894], [5.045, 9.785, 9.461], [2.69, 1.112, 6.157], [5.544, 7.624, 11.303], [2.626, 6.149, 11.916], [0.423, 9.274, 10.518], [4.59, 8.572, 10.412], [9.135, 10.284, 12.681], [8.066, 5.465, 8.591], [4.87, 3.783, 10.302], [9.694, 5.098, 22.303], [8.619, 6.443, 6.038], [5.19, 9.317, 7.925], [2.451, 5.576, 8.348], [8.099, 9.102, 5.704], [5.545, 4.231, 25.108], [4.075, 7.731, 26.496], [2.779, 2.484, 26.871], [2.088, 7.733, 21.307], [5.222, 9.481, 26.921], [10.204, 4.652, 17.682], [1.796, 0.707, 21.259], [8.074, 4.232, 24.918], [2.843, 8.93, 18.885], [6.661, 5.981, 25.399], [1.41, 2.484, 25.396], [1.593, 2.372, 23.284], [9.391, 9.585, 23.157], [10.477, 9.868, 15.82], [1.412, 9.483, 25.393], [0.458, 2.352, 21.538], [10.473, 2.481, 26.922], [3.179, 0.744, 22.808], [8.19, 2.608, 14.26], [2.78, 9.486, 26.868], [2.778, 5.987, 26.87], [4.075, 0.731, 26.498], [5.888, 3.642, 19.365], [4.287, 9.519, 22.986], [3.138, 4.182, 22.861], [4.573, 0.846, 15.419], [8.254, 9.496, 13.812], [3.316, 3.562, 16.325], [2.873, 1.252, 19.329], [2.825, 7.733, 24.911], [4.127, 2.494, 22.706], [5.22, 5.98, 26.921], [7.518, 8.551, 20.858], [8.029, 5.984, 26.875], [6.914, 2.433, 23.346], [7.823, 4.134, 22.688], [0.295, 4.234, 25.109], [6.875, 9.472, 23.22], [0.296, 7.733, 25.108], [10.473, 9.483, 26.921], [9.326, 7.732, 26.501], [5.647, 3.672, 15.164], [1.721, 9.497, 23.293], [3.345, 7.681, 22.853], [4.177, 5.875, 22.797], [7.264, 4.503, 14.237], [4.074, 4.23, 26.499], [8.075, 0.733, 24.917], [9.896, 7.613, 21.794], [8.031, 2.485, 26.876], [8.076, 7.732, 24.917], [7.061, 7.703, 13.82], [1.632, 5.986, 23.25], [6.662, 2.483, 25.401], [5.574, 4.859, 17.823], [1.225, 6.156, 19.533], [4.186, 2.66, 19.452], [2.824, 0.733, 24.912], [5.547, 0.733, 25.109], [9.327, 0.731, 26.5], [0.296, 0.733, 25.105], [1.41, 5.984, 25.395], [0.395, 9.492, 21.778], [5.221, 2.482, 26.926], [6.663, 9.482, 25.398], [8.269, 0.848, 22.796], [5.549, 7.732, 25.108], [9.325, 4.232, 26.503], [8.03, 9.485, 26.874], [8.136, 7.9, 22.796], [2.822, 4.233, 24.914], [10.472, 5.983, 26.923], [9.997, 2.982, 13.599], [3.431, 5.81, 14.434], [7.893, 4.757, 16.31], [5.187, 7.9, 17.937], [2.891, 1.595, 15.362], [9.333, 2.599, 22.778], [0.18, 9.002, 19.764], [8.832, 0.142, 15.849], [7.488, 2.721, 18.585], [8.016, 6.143, 12.837], [3.091, 6.474, 17.069], [3.389, 7.223, 19.202], [5.493, 9.576, 16.886], [4.156, 0.367, 20.825], [9.073, 8.738, 18.731], [4.578, 5.075, 16.065], [6.153, 6.172, 14.884], [5.769, 9.682, 21.103], [5.54, 10.441, 18.54], [5.768, 8.8, 15.171], [9.385, 5.976, 16.542], [0.613, 5.922, 21.298], [1.768, 4.055, 21.336], [6.726, 4.187, 21.038], [1.19, 2.333, 15.214], [10.29, 9.392, 11.999], [1.015, 2.138, 19.305], [8.631, 6.9, 18.699], [6.913, 0.741, 21.198], [4.74, 8.008, 20.982], [2.984, 9.162, 16.169], [9.549, 3.401, 20.261], [3.988, 5.623, 19.778], [9.584, 2.101, 16.664], [1.816, 7.794, 15.748], [2.52, 1.101, 13.19], [0.137, 7.655, 17.226], [0.816, 6.377, 15.172], [9.222, 0.197, 18.315], [9.941, 0.844, 13.622], [7.233, 6.079, 23.221], [7.118, 0.722, 16.004], [4.834, 7.281, 12.752], [8.993, 3.947, 11.923], [9.531, 2.607, 18.517], [9.588, 4.701, 14.451], [9.76, 0.656, 21.279], [7.768, 9.009, 17.136]]}, "structure_after_r2SCAN": {"cell_angstrom": [10.5, 10.5, 32.0], "elements": "O O O O O O O O O Si O O Si Si O Si Si Si O O O O O O O Si O O O O O Si O O O O O O O O O O Si Si Si O Si O O O Si O O O Si Si O O Si Si Si O Si O Si Si O O Si O Si Si O Hf O O O O O O O Hf Hf O O O Hf Hf O Hf O O O Hf Hf O Hf O O O Hf O O O O O O Hf O O O O Hf O O Hf O Hf Hf O O O O Hf O Hf O O O O O Hf O Hf Hf O Hf Hf O Hf O Hf O O U O O O U O O U O O O U U O U U O U O O U U O O O O O O O O O O O O U O O O O O O O O O U O O O", "tags": "100100010010101110101101110110001101111000110010000000101110111110110000222121121221112121122211111112121211212221111122122112111222221221222122111111111111111111111111111111111111111111111111", "positions_angstrom": [[2.438, 2.212, 10.458], [7.977, 2.748, 6.701], [0.426, 9.484, 7.284], [2.998, 1.501, 17.076], [2.584, 2.646, 5.574], [4.185, 0.449, 6.035], [9.515, 9.741, 5.097], [1.59, 5.609, 9.703], [2.039, 4.202, 7.6], [7.746, 1.691, 7.897], [8.359, 0.763, 11.517], [6.371, 1.012, 7.44], [2.471, 1.019, 9.343], [0.568, 9.525, 5.657], [6.185, 4.319, 12.571], [5.323, 5.115, 9.466], [1.374, 6.524, 11.008], [9.56, 9.828, 8.071], [6.473, 10.378, 9.965], [1.297, 8.131, 5.16], [8.498, 5.962, 10.078], [3.962, 0.472, 9.52], [8.597, 4.931, 5.46], [1.416, 8.056, 10.508], [7.541, 2.171, 9.439], [2.47, 2.393, 12.083], [0.085, 3.268, 6.072], [10.468, 6.268, 11.74], [5.79, 6.342, 10.401], [8.351, 9.051, 7.316], [9.152, 0.88, 7.901], [5.559, 10.349, 6.693], [3.818, 3.224, 12.57], [2.665, 8.378, 13.58], [2.138, 6.81, 7.336], [1.316, 10.552, 9.896], [9.658, 9.227, 9.551], [5.965, 1.873, 11.618], [1.162, 3.34, 12.358], [9.245, 4.48, 8.044], [2.243, 1.184, 7.726], [7.773, 6.522, 7.411], [8.974, 5.636, 11.608], [3.407, 7.011, 13.165], [9.147, 3.828, 6.536], [1.614, 5.299, 5.277], [5.247, 3.319, 11.788], [8.038, 7.598, 5.074], [1.598, 0.23, 5.324], [6.657, 4.666, 8.671], [1.607, 3.85, 6.082], [4.051, 5.562, 8.594], [10.165, 6.702, 6.44], [6.602, 9.758, 5.553], [7.071, 1.203, 10.657], [1.216, 6.734, 6.001], [8.637, 7.483, 15.224], [6.938, 8.394, 11.804], [5.057, 9.821, 9.449], [2.69, 1.112, 6.157], [5.615, 7.677, 11.252], [2.642, 6.247, 11.974], [0.469, 9.339, 10.499], [4.611, 8.621, 10.421], [9.212, 10.473, 12.612], [8.066, 5.465, 8.591], [4.857, 3.844, 10.32], [9.743, 5.578, 21.865], [8.619, 6.443, 6.038], [5.19, 9.317, 7.925], [2.451, 5.576, 8.348], [8.099, 9.102, 5.704], [5.767, 4.645, 24.896], [4.298, 8.145, 26.284], [3.002, 2.898, 26.658], [2.229, 8.245, 21.122], [5.444, 9.895, 26.709], [10.44, 4.859, 17.397], [2.066, 1.112, 21.056], [8.297, 4.646, 24.706], [3.182, 9.809, 18.802], [6.884, 6.395, 25.187], [1.633, 2.898, 25.184], [1.832, 2.808, 23.043], [9.662, 9.921, 22.952], [10.872, 10.101, 15.484], [1.635, 9.897, 25.181], [0.691, 2.755, 21.249], [10.696, 2.895, 26.71], [3.429, 1.227, 22.621], [8.221, 2.902, 14.233], [3.003, 9.9, 26.656], [3.001, 6.401, 26.657], [4.298, 1.145, 26.286], [6.228, 3.775, 19.139], [4.571, 9.989, 22.819], [3.308, 4.581, 22.64], [4.866, 1.212, 15.276], [8.377, 9.659, 13.75], [3.436, 4.225, 16.607], [3.122, 1.496, 19.053], [3.048, 8.147, 24.699], [4.379, 2.975, 22.531], [5.442, 6.394, 26.709], [7.647, 8.877, 20.627], [8.252, 6.398, 26.663], [7.175, 2.815, 23.134], [8.019, 4.548, 22.465], [0.517, 4.648, 24.897], [7.129, 9.863, 22.969], [0.518, 8.147, 24.896], [10.696, 9.897, 26.709], [9.548, 8.146, 26.289], [5.51, 3.982, 15.182], [1.999, 9.906, 23.085], [3.58, 8.218, 22.65], [4.242, 6.336, 22.624], [7.182, 4.654, 14.226], [4.296, 4.644, 26.287], [8.298, 1.147, 24.704], [10.023, 8.118, 21.279], [8.254, 2.899, 26.664], [8.299, 8.146, 24.705], [7.153, 7.904, 13.743], [1.658, 6.372, 23.013], [6.885, 2.897, 25.189], [5.777, 5.219, 17.893], [1.036, 6.834, 19.281], [4.476, 2.892, 19.177], [3.047, 1.147, 24.7], [5.77, 1.147, 24.897], [9.55, 1.145, 26.288], [0.519, 1.147, 24.893], [1.633, 6.398, 25.183], [0.662, 9.924, 21.577], [5.444, 2.896, 26.714], [6.886, 9.896, 25.186], [8.527, 1.28, 22.595], [5.772, 8.146, 24.896], [9.548, 4.646, 26.29], [8.253, 9.899, 26.662], [8.378, 8.296, 22.567], [3.045, 4.647, 24.702], [10.695, 6.397, 26.711], [10.088, 3.196, 13.669], [3.465, 6.153, 14.54], [8.021, 4.997, 16.222], [5.224, 8.214, 17.731], [3.336, 2.236, 15.161], [9.57, 3.055, 22.488], [0.524, 9.629, 19.477], [9.132, 0.181, 15.835], [7.813, 2.872, 18.275], [8.024, 6.237, 12.832], [2.969, 7.062, 17.063], [3.409, 7.936, 19.04], [5.783, 9.912, 16.757], [4.484, 0.876, 20.736], [9.434, 8.826, 18.776], [4.679, 5.585, 16.208], [6.204, 6.437, 14.92], [5.999, 10.115, 20.909], [5.819, 10.761, 18.438], [5.953, 9.089, 15.063], [9.532, 6.22, 16.385], [0.851, 6.383, 21.1], [1.951, 4.482, 21.062], [6.954, 4.441, 20.801], [1.686, 3.048, 15.011], [10.373, 9.565, 11.979], [1.252, 2.364, 19.052], [8.719, 7.09, 18.49], [7.216, 1.145, 20.974], [4.838, 8.452, 20.794], [3.244, 9.528, 16.029], [9.795, 3.649, 19.866], [3.701, 6.261, 19.614], [9.912, 2.285, 16.209], [1.944, 8.311, 15.587], [2.556, 1.248, 13.222], [0.118, 8.172, 17.173], [0.84, 6.937, 15.049], [9.562, 0.494, 17.951], [9.977, 1.103, 13.516], [7.429, 6.493, 23.007], [7.412, 0.869, 15.928], [4.947, 7.313, 12.709], [9.055, 4.059, 11.963], [9.848, 2.779, 18.144], [9.796, 4.961, 14.41], [10.012, 1.049, 21.109], [7.93, 9.258, 17.164]]}, "run_times": ["melt and quench of 2 cells with the learned potential PET-MAD, 64 runs (192 atoms): 3,184 to 7,906 s each on 4 vCPUs (AMD EPYC, Intel Xeon).", "r²SCAN relaxation, 128 runs (192 atoms): 1,016 to 10,690 s each on 16 vCPUs (AMD EPYC, Intel Xeon).", "HSE06 single point, 4 runs (192 atoms): 844 to 1,442 s each on 16 vCPUs (AMD EPYC)."]}